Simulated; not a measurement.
{"material": "amorphous In₈₅Sn₁₅ oxide", "nominal_atomic_percent": {"In": 33.01, "O": 61.17, "Sn": 5.83}, "how_its_cells_were_made": "The learned potential PET-MAD-S 1.6 cooled 6 melts of about 103 atoms (starting temperature 3000 to 3500 K) at 72 to 210 K/ps, with its pressure corrected to DFT's, to 45% of their starting temperature, and then to 300 K in a few ps. VASP, in r²SCAN+rVV10 without spin, then relaxed each glass's atoms and volume at 0 K. Springs kept the hot anions from pairing. So fast a quench leaves more disorder than a real glass has, and the composition may really crystallise or unmix.", "cell": "Number 3 of 6. One cell's values scatter about the glass's.", "atoms_in_the_cell": {"In": 34, "O": 63, "Sn": 6}, "structure": {"method": "A learned potential's quench, last relaxed in r²SCAN+rVV10 by our DFT code.", "cubic_cell_side_angstrom": 11.019, "positions_angstrom": {"In": [[1.29, 2.26, 10.17], [0.05, 2.11, 6.87], [10.5, 4.89, 9.06], [0.4, 2.47, 2.95], [5.49, 4.14, 6.46], [6.68, 1.05, 0.68], [9.56, 7.62, 3.6], [3.26, 8.04, 5.14], [8.91, 8.73, 0.37], [5.63, 1.62, 3.53], [2.29, 8.05, 2.22], [9.13, 4.85, 6.26], [3.61, 10.22, 0.03], [4.57, 4.86, 10.39], [6.82, 7.23, 5.1], [1.94, 10.55, 8.03], [9.53, 0.47, 9.76], [8.08, 3.78, 3.53], [7.35, 6.91, 8.56], [0.88, 8.18, 10.02], [9.24, 9.37, 7.18], [9.11, 3.21, 0.62], [0.3, 7.23, 6.94], [8.36, 10.81, 3.28], [6.73, 9.95, 9.17], [2.96, 2.28, 5.4], [5.29, 10.38, 5.87], [2.44, 4.89, 7.59], [0.22, 10.81, 1.42], [4.7, 1.61, 8.76], [8.09, 1.41, 6.39], [3.85, 7.79, 8.18], [0.48, 10.39, 4.94], [4.7, 5.14, 3.55]], "O": [[9.49, 6.33, 7.72], [7.46, 8.3, 6.74], [7.99, 10.59, 10.93], [5.16, 8.72, 4.5], [1.81, 1.7, 1.54], [8.43, 5.88, 4.52], [5.2, 6.01, 5.51], [6.14, 3.58, 4.41], [0.25, 6.47, 3.31], [7.42, 4.24, 1.6], [2.72, 9.0, 9.48], [0.95, 6.39, 8.9], [7.11, 5.08, 7.52], [4.21, 8.69, 1.51], [10.5, 1.5, 0.36], [1.55, 4.34, 2.47], [0.94, 2.94, 4.91], [0.3, 9.12, 7.94], [8.64, 4.73, 10.07], [6.36, 5.93, 10.33], [9.98, 3.91, 2.45], [2.96, 4.52, 5.58], [3.7, 3.15, 3.55], [7.72, 8.66, 3.74], [8.03, 2.06, 10.24], [7.06, 0.4, 4.91], [2.85, 0.77, 9.52], [4.34, 4.84, 1.46], [10.63, 9.72, 10.64], [9.39, 3.26, 7.85], [3.9, 2.92, 7.26], [2.96, 6.52, 3.65], [1.89, 9.76, 1.04], [0.05, 4.18, 11.0], [6.35, 10.65, 2.39], [10.34, 8.56, 5.42], [3.52, 9.41, 6.76], [2.41, 6.98, 6.72], [5.66, 3.19, 9.74], [0.23, 5.38, 5.92], [5.34, 0.08, 10.38], [9.74, 9.42, 2.27], [4.25, 0.78, 4.79], [6.65, 2.52, 7.35], [1.86, 9.13, 4.01], [8.31, 0.01, 8.09], [0.26, 0.98, 8.72], [2.96, 3.43, 10.64], [5.69, 8.19, 8.89], [1.04, 3.53, 8.26], [5.58, 0.02, 7.74], [7.0, 8.12, 0.89], [4.95, 1.85, 1.56], [10.7, 0.55, 3.34], [6.13, 6.6, 2.82], [8.51, 8.47, 9.29], [9.27, 6.64, 1.33], [7.93, 1.76, 2.41], [1.19, 7.01, 0.75], [8.98, 3.01, 5.24], [9.93, 0.32, 6.07], [4.02, 5.71, 8.59], [1.65, 0.68, 6.25]], "Sn": [[3.32, 3.07, 1.58], [1.49, 5.12, 4.38], [0.08, 5.5, 1.51], [5.93, 8.7, 2.52], [7.21, 6.11, 1.08], [7.49, 3.54, 8.91]]}}, "density": {"method": "The volume that VASP's r²SCAN+rVV10 gave after the learned potential's quench.", "known_error": "It was 4% from the measured density (root mean square) in 45 oxide glasses and dense films.", "g_per_cm3": 6.98}, "thermal_conductivity": {"method": "Calculated by the harmonic theory of Allen and Feldman, in r²SCAN+rVV10 without spin, by our plane-wave PAW DFT code. That relaxed the cell's atoms again at its volume, to 0.003 eV/Å, and found its force constants by perturbation theory, at 500 eV and Γ. They were interpolated to 4×4×4 wavevectors, with the long-ranged forces of the Born charges. A mode's diffusivity sums its couplings to the others by the heat flux, and we gave that sum's delta function a Gaussian's standard deviation of 0.99 meV, which is four spacings of the lower half of the modes. The modes have Bose–Einstein statistics, and the structure is frozen at every temperature. Anharmonicity, the long free paths of sound waves, any electrons' heat and a film's interfaces are left out.", "known_error": "It usually reads low, and it failed its check on films. For about 55 bulk oxide glasses at room temperature, it gave a median 0.8 of the measured value, and 0.65 to 1.1 for eight in ten. About a quarter of those were measured as diffusivities, which we multiplied by our own heat capacities. For 19 oxide and nitride films the median was 0.8 too, but that range was 0.5 to 1.6, and it predicted the changes between one laboratory's films no better than assuming none. In–Zn and In–Ga–Zn oxides read 0.45 to 0.75, and no oxide of Hf or Zr could be checked. Other temperatures are nearly unchecked, and the cold values can be much lower still, as Si₃N₄'s was at 100 K.", "cautions": ["Some of these results are doubtful; see the notes after them."], "at_300_k_w_per_m_k": 0.828, "along_x_y_and_z_at_300_k_w_per_m_k": [0.82, 0.833, 0.832], "by_temperature_w_per_m_k": {"100 K": 0.448, "150 K": 0.599, "200 K": 0.706, "250 K": 0.778, "300 K": 0.828, "400 K": 0.888, "500 K": 0.92, "600 K": 0.939}, "notes_on_the_results": {"cautions": ["In this cell, the Bragg reflections are near or over our limit for a glass, so there may be some crystalline order."]}}, "dielectric_response": {"method": "Perturbation theory in r²SCAN+rVV10 by our DFT code, on a shifted 2×2×2 mesh, with the ions' part from the harmonic modes at Γ. One soft mode can dominate that part in a cell.", "known_error": "These weren't themselves checked against measurements. In 356 oxide cells both constants were a median 2% above those of a method in VASP, whose static constant erred by about 25% against measured oxides. That one was 1.6 to 1.8 times too high for five of nine films with much La or Zr, and only 0.4 to 0.6 of the four highest measured constants, those of Nb₂O₅, SrTa₂O₆, LaLuO₃ and a bismuth borate.", "electronic_dielectric_constant": 4.57, "static_dielectric_constant": 15.8, "mean_born_charges_e": {"In": 3.31, "O": -2.17, "Sn": 4.05}}, "notes_on_the_results": {"remarks": ["2 of the 6 melts showed Bragg peaks at first, and ended amorphous only when cooled again, faster."]}, "run_times": ["r²SCAN+rVV10 relaxation, perturbation theory with a field and Allen–Feldman sums in our DFT code (103 atoms): 681 s on 16 vCPUs (AMD EPYC)."]}